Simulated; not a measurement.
{"formula": "NiIrGe2", "space_group": "P2_1/m", "property": "optical response and colour of a metal", "method": {"name": "r²SCAN", "program": "dft", "known_error": "In our tests on 21 metals, its reflectance near 633 nm missed the measured one by 4 percentage points in the median, but by 19 to 28 in copper, TiN and AuAl₂, and in an earlier test by 38 in VN."}, "notes": ["The spectrum is that of independent particles, without local fields or spin–orbit coupling. The free electrons' damping isn't calculated, but taken as 0.1 eV. The transitions between bands are smeared by 0.1 eV, and their lifetimes, which would smooth peaks and dips, are left out.", "A reflectance is a flat surface's at normal incidence, and the colour is that of its mirror reflection in daylight. They and ε are means over polarisations. The film is free-standing and has that mean ε, and the sunlight is AM1.5G. The sphere is far smaller than the wavelength, and a value for a range is a mean over photon energy.", "The lowest plasmon is taken as the first energy at which ε₁ rises through zero with an ε₂ under 2, or under 5 if that zero is sharp. The strongest peak of energy loss can lie far higher. Over 8 eV ε₁ often grazes zero, so the plasmon can be many eV wide, and another zero could have counted. Its energy hasn't been tested against measurement."], "caution": "The crystal's structure or ground state is in some doubt; see the notes after the results.", "values": {"unscreened_plasma_energy_of_free_electrons_eV": 3.74, "least_unscreened_plasma_energy_over_polarisations_eV": 2.64, "polarisation_of_plasmon_and_onset": "in the direction in which the crystal conducts best", "lowest_plasmon_eV": 20.39, "interband_onset_eV": null, "reflectance_percent": {"450 nm": 48, "550 nm": 47, "633 nm": 49, "650 nm": 49}, "permittivity_at_633_nm": {"ε1": 6.9, "ε2": 18}, "interband_ε2": {"0.5 eV": 54, "0.75 eV": 39, "1 eV": 31, "1.25 eV": 26, "1.5 eV": 19, "2 eV": 18, "3 eV": 15, "5 eV": 13}, "colour_CIELAB": {"L*": 75, "a*": 1, "b*": 0, "C*": 1}, "sunlight_absorbed_by_an_opaque_piece_percent": 47, "daylight_through_a_10_nm_film_percent": 26, "width_of_hyperbolic_range_eV": 0.0, "absorption_of_a_small_sphere_in_water_um2_per_um3": {"400 to 700 nm": 12, "700 to 1350 nm": 4.9}, "mean_interband_ε2_from_800_to_2500_nm": 32}, "structure": {"cell": {"a": 5.283, "b": 3.599, "c": 6.16, "beta": 90.11}, "sites": [["Ni", "2e", 0.0054, 0.25, 0.2109], ["Ir", "2e", 0.5004, 0.25, 0.2971], ["Ge", "2e", 0.1885, 0.25, 0.5898], ["Ge", "2e", 0.6993, 0.25, 0.922]], "relaxed_in": "r²SCAN", "starting_structure": "a calculated one from the Open Quantum Materials Database"}, "ground_state": {"method": "r²SCAN", "program": "dft", "energy_above_hull_meV_per_atom": 15, "magnetic_order": "none"}, "notes_on_the_results": {"notes": ["The free electrons' plasma energy is 3.74 eV (4.9 along b, 3.3 at 6° from c and 2.6 nearly perpendicular to the bc plane). The plasmon is given for light polarised in the direction in which the crystal conducts best. That polarisation's ε₁ first rises through zero at 2.05 eV, but with an ε₂ of 16 that is too damped to count as a plasmon. The lowest zero that is sharp, or has little loss, is the plasmon at 20.39 eV.", "Up to 8 eV, the mean ε₂ of the transitions between bands has a local peak of 54 at 0.5 eV. For light polarised in the direction in which the crystal conducts best, the ε₂ of the transitions between bands is already over 1 at 0.3 eV, the lowest energy that is looked at, so no onset is given. A clear window, in which it stays under 1 just above the plasmon, is looked for only where the plasmon lies under 5 eV.", "At 633 nm, by axis, ε is −1.1 + 16i along b, 6.4 + 24i at 10° from c and 15 + 13i at 10° from a. Depending on the polarisation, the reflectance runs from 42 to 53%, a contrast of 11 points.", "The absorption of a small sphere of it in water has no strong, clear peak between 0.5 and 5 eV, but rises to 38 μm² per μm³ by 5 eV. The sphere's plasmon needs ε₁ near −3.5 and a small ε₂.", "From 0.36 eV to 2.04 eV, ε₁ is negative for one polarisation and positive for another, and that is the widest of several such stretches. But to count as hyperbolic it has to be larger in size than ε₂ in both, and no such range is 0.05 eV wide. Within that stretch it comes nearest at 1.32 eV, where ε is −14 + 29i along b and 12 + 13i at 10° from a.", "The remaining notes are on the crystal's structure and ground state.", "The crystal lies 15 meV per atom above another structure of this formula, one from OQMD in space group Pmn2_1."]}, "run_times": {"this_property": ["r²SCAN single point with independent-particle optics (8 atoms, 480 k-points, 240-point k-mesh for the optics, 121 bands, k·p interpolation between the k-points): 1.9 min on 4 vCPUs (AMD EPYC)."]}}